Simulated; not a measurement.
{"formula": "BaSrCaWO6", "space_group": "Cm", "property": "Bader charges", "method": {"name": "r²SCAN, with Bader's analysis of the density", "program": "our DFT code", "known_error": "In our tests on over 100 crystals, our DFT code's and VASP's mean charges of an element differed by 0.01 e in the median, and by about 0.3 e at most, in perchlorates, where our DFT code's match a calculation with all the electrons."}, "notes": ["A Bader charge is not an oxidation state: in a salt it's usually smaller, and in an alloy it also counts how the atoms share the space.", "Our own script averages the atoms' charges, and gives any maximum of the density on a bond between two like atoms of a non-metal or metalloid to those atoms.", "The values leave out spin–orbit coupling.", "The remaining notes are on the crystal's structure and ground state.", "In a wide-gap oxide of Ti, V, Nb, Ta, Mo or W, the gap in r²SCAN is typically 0 to 15% below the measured edge of absorption, by our tests."], "structure": {"cell": {"a": 10.121, "b": 5.87, "c": 5.92, "beta": 125.15}, "sites": [["Ba", "2a", 0, 0, 0], ["Sr", "2a", 0.4975, 0, 0.4826], ["Ca", "2a", 0.2501, 0, 0.747], ["W", "2a", 0.7487, 0, 0.2472], ["O", "2a", 0.5236, 0, 0.9388], ["O", "2a", 0.976, 0, 0.5315], ["O", "4b", 0.2093, 0.2769, 0.4419], ["O", "4b", 0.2861, 0.2605, 0.0681]], "relaxed_in": "r²SCAN", "starting_structure": "a calculated one from the Materials Project"}, "values": {"mean_charges_e": {"Ba": 1.59, "Sr": 1.65, "Ca": 1.57, "W": 3.14, "O": -1.32}, "mean_basin_volumes_Å3": {"Ba": 22.4, "Sr": 17.3, "Ca": 11.0, "W": 8.5, "O": 14.1}}, "ground_state": {"method": "r²SCAN", "program": "our DFT code", "energy_above_hull_meV_per_atom": 14, "magnetic_order": "none"}, "run_times": {"this_property": ["Our DFT code, r²SCAN single point with Bader charges (10 atoms, 300 k-points): 23 s on 4 vCPUs (AMD EPYC)."]}}